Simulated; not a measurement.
{"material": "amorphous GaNbO₄ on 4H-SiC", "family": "amorphous insulators on GaN and silicon carbide", "design": {"channel": "4H-SiC", "host": "Nb", "guest": "Ga", "share": 0.5, "nitrogen": 0}, "what": "one periodic stack of amorphous GaNbO₄ and 4H-SiC(0001), with two interfaces", "formula": "Ga17Nb17C120H24O80Si120", "method": "Quenched from the melt with the learned potential PET-MAD, and partly relaxed in r²SCAN with the channel's inner planes held. The barriers use this stack's line-up, HSE06 edges for the channel, and dielectric-dependent PBE0 edges for the vibrating glass. The channel is two mirrored halves, whose backs are capped with hydrogen and face each other across a gap.", "check_against_measurements": {"summary": "Barriers for holes were compared with 18 photoemission values from three groups, mostly of simple oxides on GaN. A change of insulator within one group's values was 0.63 eV off, against 1.03 eV for predicting no change, but among the metal oxides alone it was hardly better than predicting no change. Barriers for electrons failed the same check (1.6 eV off, no better than no change), and oxynitrides, the interface's own dipole and the other properties are unchecked.", "properties": {"barrier for holes": {"bar": "missed, with an error in a change of 0.63 eV, where 0.5 was allowed and predicting no change gives 1.03", "least_change_taken_as_resolved": "0.65 eV"}}, "failed": {"barrier for electrons": "an error in a change of 1.63 eV, against a bar of 0.50 and 1.60 for predicting no change"}}, "known_limit": "Against 12 measured cases on GaN and SiC, ten of this method's conduction edges were within about 0.8 eV, as often high as low. MgO's was about 3 eV too low, and that of an oxide of Al and Ti 1.5 eV too high. So a change in the barrier for electrons between insulators was no better than predicting none.", "caveats": ["By our own rule, a cell is partly crystallised if its cations' strongest Bragg peak is over half a perfect crystal's. Glassy ones have 0.15 to 0.4 of it, and some lie between.", "The hybrid's gaps of these glasses can miss those of real films by about 2 eV either way. Silica's is 9.9 eV against a measured 8.9 (Afanas'ev and Stesmans, 2000), and MgO's barriers on GaN are 2.3 eV for holes and 0.1 for electrons, against a measured 1.2 and 2.8 (Supardan and colleagues, 2019)."], "quench_ps": 14.1, "partly_crystallised": false, "strongest_bragg_peak_of_the_cations": 0.295, "barriers_ev": {"electrons": -0.122, "holes": 2.618}, "r2scan_gap_at_one_k_point_ev": 1.812, "largest_force_left_ev_angstrom": 0.16, "structure_from_learned_potential": {"lattice_angstrom": [[9.228, 5.328, 0.0], [-9.228, 5.328, 0.0], [0.0, 0.0, 45.623]], "sites_fractional": [["Si", 0.9998, 0.4998, 0.6025], ["Si", 0.1687, 0.8367, 0.6016], ["Si", 0.0016, 0.0039, 0.5998], ["Si", 0.1615, 0.3315, 0.6006], ["Si", 0.3301, 0.6711, 0.5984], ["Si", 0.3325, 0.1697, 0.6002], ["Si", 0.4975, 0.5061, 0.6014], ["Si", 0.6614, 0.8324, 0.6004], ["Si", 0.4995, 0.0029, 0.6], ["Si", 0.6616, 0.3336, 0.602], ["Si", 0.8344, 0.6769, 0.6024], ["Si", 0.8295, 0.1656, 0.6021], ["C", 0.1622, 0.6676, 0.5866], ["C", 0.3338, 0.0037, 0.5868], ["C", 0.1669, 0.1694, 0.5863], ["C", 0.329, 0.5005, 0.5871], ["C", 0.4993, 0.8366, 0.5856], ["C", 0.4983, 0.3381, 0.5876], ["C", 0.6653, 0.6684, 0.5871], ["C", 0.8311, 0.9994, 0.5875], ["C", 0.6661, 0.17, 0.5872], ["C", 0.8317, 0.5037, 0.5899], ["C", 0.0019, 0.837, 0.5872], ["C", 0.9964, 0.3322, 0.5874], ["Si", 0.1653, 0.6667, 0.5456], ["Si", 0.3333, 0.0005, 0.5456], ["Si", 0.1667, 0.1671, 0.5452], ["Si", 0.3324, 0.4996, 0.5456], ["Si", 0.5002, 0.8342, 0.545], ["Si", 0.4999, 0.3343, 0.5459], ["Si", 0.6666, 0.6668, 0.5457], ["Si", 0.8327, 0.9998, 0.5458], ["Si", 0.6668, 0.1675, 0.5458], ["Si", 0.8331, 0.5008, 0.5468], ["Si", 0.0003, 0.8336, 0.5458], ["Si", 0.9992, 0.333, 0.5459], ["C", 0.1667, 0.5, 0.5318], ["C", 0.3333, 0.8333, 0.5318], ["C", 0.1667, 1.0, 0.5318], ["C", 0.3333, 0.3333, 0.5318], ["C", 0.5, 0.6667, 0.5318], ["C", 0.5, 0.1667, 0.5318], ["C", 0.6667, 0.5, 0.5318], ["C", 0.8333, 0.8333, 0.5318], ["C", 0.6667, 1.0, 0.5318], ["C", 0.8333, 0.3333, 0.5318], ["C", 0.0, 0.6667, 0.5318], ["C", 0.0, 0.1667, 0.5318], ["Si", 0.1667, 0.5, 0.4903], ["Si", 0.3333, 0.8333, 0.4903], ["Si", 0.1667, 1.0, 0.4903], ["Si", 0.3333, 0.3333, 0.4903], ["Si", 0.5, 0.6667, 0.4903], ["Si", 0.5, 0.1667, 0.4903], ["Si", 0.6667, 0.5, 0.4903], ["Si", 0.8333, 0.8333, 0.4903], ["Si", 0.6667, 1.0, 0.4903], ["Si", 0.8333, 0.3333, 0.4903], ["Si", 0.0, 0.6667, 0.4903], ["Si", 0.0, 0.1667, 0.4903], ["C", 0.1667, 0.6667, 0.4765], ["C", 0.3333, 0.0, 0.4765], ["C", 0.1667, 0.1667, 0.4765], ["C", 0.3333, 0.5, 0.4765], ["C", 0.5, 0.8333, 0.4765], ["C", 0.5, 0.3333, 0.4765], ["C", 0.6667, 0.6667, 0.4765], ["C", 0.8333, 0.0, 0.4765], ["C", 0.6667, 0.1667, 0.4765], ["C", 0.8333, 0.5, 0.4765], ["C", 0.0, 0.8333, 0.4765], ["C", 0.0, 0.3333, 0.4765], ["Si", 0.1667, 0.6667, 0.4351], ["Si", 0.3333, 0.0, 0.4351], ["Si", 0.1667, 0.1667, 0.4351], ["Si", 0.3333, 0.5, 0.4351], ["Si", 0.5, 0.8333, 0.4351], ["Si", 0.5, 0.3333, 0.4351], ["Si", 0.6667, 0.6667, 0.4351], ["Si", 0.8333, 0.0, 0.4351], ["Si", 0.6667, 0.1667, 0.4351], ["Si", 0.8333, 0.5, 0.4351], ["Si", 0.0, 0.8333, 0.4351], ["Si", 0.0, 0.3333, 0.4351], ["C", 1.0, 0.5, 0.4214], ["C", 0.1667, 0.8333, 0.4214], ["C", 0.0, 0.0, 0.4214], ["C", 0.1667, 0.3333, 0.4214], ["C", 0.3333, 0.6667, 0.4214], ["C", 0.3333, 0.1667, 0.4214], ["C", 0.5, 0.5, 0.4214], ["C", 0.6667, 0.8333, 0.4214], ["C", 0.5, 1.0, 0.4214], ["C", 0.6667, 0.3333, 0.4214], ["C", 0.8333, 0.6667, 0.4214], ["C", 0.8333, 0.1667, 0.4214], ["Si", 1.0, 0.5, 0.3799], ["Si", 0.1667, 0.8333, 0.3799], ["Si", 0.0, 0.0, 0.3799], ["Si", 0.1667, 0.3333, 0.3799], ["Si", 0.3333, 0.6667, 0.3799], ["Si", 0.3333, 0.1667, 0.3799], ["Si", 0.5, 0.5, 0.3799], ["Si", 0.6667, 0.8333, 0.3799], ["Si", 0.5, 1.0, 0.3799], ["Si", 0.6667, 0.3333, 0.3799], ["Si", 0.8333, 0.6667, 0.3799], ["Si", 0.8333, 0.1667, 0.3799], ["C", 0.1667, 0.6667, 0.3661], ["C", 0.3333, 0.0, 0.3661], ["C", 0.1667, 0.1667, 0.3661], ["C", 0.3333, 0.5, 0.3661], ["C", 0.5, 0.8333, 0.3661], ["C", 0.5, 0.3333, 0.3661], ["C", 0.6667, 0.6667, 0.3661], ["C", 0.8333, 0.0, 0.3661], ["C", 0.6667, 0.1667, 0.3661], ["C", 0.8333, 0.5, 0.3661], ["C", 0.0, 0.8333, 0.3661], ["C", 0.0, 0.3333, 0.3661], ["H", 0.1667, 0.6667, 0.3426], ["H", 0.3333, 0.0, 0.3426], ["H", 0.1667, 0.1667, 0.3426], ["H", 0.3333, 0.5, 0.3426], ["H", 0.5, 0.8333, 0.3426], ["H", 0.5, 0.3333, 0.3426], ["H", 0.6667, 0.6667, 0.3426], ["H", 0.8333, 0.0, 0.3426], ["H", 0.6667, 0.1667, 0.3426], ["H", 0.8333, 0.5, 0.3426], ["H", 0.0, 0.8333, 0.3426], ["H", 0.0, 0.3333, 0.3426], ["Si", 0.9978, 0.5048, 0.9989], ["Si", 0.1673, 0.8362, 0.9992], ["Si", 0.0011, 0.002, 0.0008], ["Si", 0.166, 0.3321, 0.0011], ["Si", 0.3296, 0.6622, 0.9986], ["Si", 0.332, 0.1661, 0.0005], ["Si", 0.4956, 0.4996, 0.0001], ["Si", 0.6687, 0.8356, 0.9999], ["Si", 0.4985, 0.0034, 0.999], ["Si", 0.6678, 0.3373, 0.0005], ["Si", 0.8326, 0.671, 0.0009], ["Si", 0.8286, 0.1662, 0.9995], ["C", 0.1671, 0.6689, 0.0129], ["C", 0.3321, 0.9995, 0.0139], ["C", 0.1661, 0.1671, 0.0146], ["C", 0.331, 0.4997, 0.0145], ["C", 0.4982, 0.8333, 0.0118], ["C", 0.4995, 0.3349, 0.0134], ["C", 0.6637, 0.6665, 0.0136], ["C", 0.8336, 0.0023, 0.014], ["C", 0.6646, 0.168, 0.0141], ["C", 0.8326, 0.5036, 0.0141], ["C", 0.0012, 0.8354, 0.0142], ["C", 0.9979, 0.335, 0.0124], ["Si", 0.1669, 0.6672, 0.0546], ["Si", 0.333, 0.9995, 0.0551], ["Si", 0.1665, 0.1666, 0.0555], ["Si", 0.3329, 0.5002, 0.0554], ["Si", 0.4994, 0.8332, 0.0543], ["Si", 0.5, 0.3337, 0.055], ["Si", 0.666, 0.6665, 0.0551], ["Si", 0.8333, 0.0006, 0.0551], ["Si", 0.6662, 0.1667, 0.0551], ["Si", 0.8334, 0.5006, 0.0552], ["Si", 0.0007, 0.8337, 0.0553], ["Si", 0.9994, 0.3337, 0.0546], ["C", 0.1667, 0.5, 0.0689], ["C", 0.3333, 0.8333, 0.0689], ["C", 0.1667, 1.0, 0.0689], ["C", 0.3333, 0.3333, 0.0689], ["C", 0.5, 0.6667, 0.0689], ["C", 0.5, 0.1667, 0.0689], ["C", 0.6667, 0.5, 0.0689], ["C", 0.8333, 0.8333, 0.0689], ["C", 0.6667, 1.0, 0.0689], ["C", 0.8333, 0.3333, 0.0689], ["C", 0.0, 0.6667, 0.0689], ["C", 0.0, 0.1667, 0.0689], ["Si", 0.1667, 0.5, 0.1104], ["Si", 0.3333, 0.8333, 0.1104], ["Si", 0.1667, 1.0, 0.1104], ["Si", 0.3333, 0.3333, 0.1104], ["Si", 0.5, 0.6667, 0.1104], ["Si", 0.5, 0.1667, 0.1104], ["Si", 0.6667, 0.5, 0.1104], ["Si", 0.8333, 0.8333, 0.1104], ["Si", 0.6667, 1.0, 0.1104], ["Si", 0.8333, 0.3333, 0.1104], ["Si", 0.0, 0.6667, 0.1104], ["Si", 0.0, 0.1667, 0.1104], ["C", 0.1667, 0.6667, 0.1242], ["C", 0.3333, 0.0, 0.1242], ["C", 0.1667, 0.1667, 0.1242], ["C", 0.3333, 0.5, 0.1242], ["C", 0.5, 0.8333, 0.1242], ["C", 0.5, 0.3333, 0.1242], ["C", 0.6667, 0.6667, 0.1242], ["C", 0.8333, 0.0, 0.1242], ["C", 0.6667, 0.1667, 0.1242], ["C", 0.8333, 0.5, 0.1242], ["C", 0.0, 0.8333, 0.1242], ["C", 0.0, 0.3333, 0.1242], ["Si", 0.1667, 0.6667, 0.1656], ["Si", 0.3333, 0.0, 0.1656], ["Si", 0.1667, 0.1667, 0.1656], ["Si", 0.3333, 0.5, 0.1656], ["Si", 0.5, 0.8333, 0.1656], ["Si", 0.5, 0.3333, 0.1656], ["Si", 0.6667, 0.6667, 0.1656], ["Si", 0.8333, 0.0, 0.1656], ["Si", 0.6667, 0.1667, 0.1656], ["Si", 0.8333, 0.5, 0.1656], ["Si", 0.0, 0.8333, 0.1656], ["Si", 0.0, 0.3333, 0.1656], ["C", 1.0, 0.5, 0.1792], ["C", 0.1667, 0.8333, 0.1792], ["C", 0.0, 0.0, 0.1792], ["C", 0.1667, 0.3333, 0.1792], ["C", 0.3333, 0.6667, 0.1792], ["C", 0.3333, 0.1667, 0.1792], ["C", 0.5, 0.5, 0.1792], ["C", 0.6667, 0.8333, 0.1792], ["C", 0.5, 1.0, 0.1792], ["C", 0.6667, 0.3333, 0.1792], ["C", 0.8333, 0.6667, 0.1792], ["C", 0.8333, 0.1667, 0.1792], ["Si", 1.0, 0.5, 0.2208], ["Si", 0.1667, 0.8333, 0.2208], ["Si", 0.0, 0.0, 0.2208], ["Si", 0.1667, 0.3333, 0.2208], ["Si", 0.3333, 0.6667, 0.2208], ["Si", 0.3333, 0.1667, 0.2208], ["Si", 0.5, 0.5, 0.2208], ["Si", 0.6667, 0.8333, 0.2208], ["Si", 0.5, 1.0, 0.2208], ["Si", 0.6667, 0.3333, 0.2208], ["Si", 0.8333, 0.6667, 0.2208], ["Si", 0.8333, 0.1667, 0.2208], ["C", 0.1667, 0.6667, 0.2346], ["C", 0.3333, 0.0, 0.2346], ["C", 0.1667, 0.1667, 0.2346], ["C", 0.3333, 0.5, 0.2346], ["C", 0.5, 0.8333, 0.2346], ["C", 0.5, 0.3333, 0.2346], ["C", 0.6667, 0.6667, 0.2346], ["C", 0.8333, 0.0, 0.2346], ["C", 0.6667, 0.1667, 0.2346], ["C", 0.8333, 0.5, 0.2346], ["C", 0.0, 0.8333, 0.2346], ["C", 0.0, 0.3333, 0.2346], ["H", 0.1667, 0.6667, 0.258], ["H", 0.3333, 0.0, 0.258], ["H", 0.1667, 0.1667, 0.258], ["H", 0.3333, 0.5, 0.258], ["H", 0.5, 0.8333, 0.258], ["H", 0.5, 0.3333, 0.258], ["H", 0.6667, 0.6667, 0.258], ["H", 0.8333, 0.0, 0.258], ["H", 0.6667, 0.1667, 0.258], ["H", 0.8333, 0.5, 0.258], ["H", 0.0, 0.8333, 0.258], ["H", 0.0, 0.3333, 0.258], ["O", 0.6546, 0.1488, 0.6852], ["O", 0.7242, 0.8114, 0.8036], ["Nb", 0.2977, 0.4454, 0.7135], ["O", 0.3493, 0.9108, 0.8483], ["Nb", 0.6933, 0.2137, 0.9375], ["O", 0.6444, 0.8275, 0.7471], ["O", 0.9383, 0.3124, 0.8418], ["Ga", 0.3775, 0.2436, 0.767], ["O", 0.6322, 0.3174, 0.6376], ["O", 0.2376, 0.5607, 0.7348], ["Nb", 0.527, 0.6408, 0.8771], ["O", 0.624, 0.1201, 0.8634], ["O", 0.809, 0.2912, 0.9076], ["O", 0.148, 0.312, 0.6372], ["Nb", 0.0136, 0.2029, 0.8251], ["O", 0.324, 0.3483, 0.744], ["O", 0.8214, 0.7196, 0.6979], ["O", 0.6717, 0.597, 0.7597], ["O", 0.3159, 0.6317, 0.9626], ["Ga", 0.3282, 0.8721, 0.6623], ["Ga", 0.0704, 0.9266, 0.7634], ["O", 0.4193, 0.633, 0.7986], ["O", 0.5214, 0.9539, 0.796], ["O", 0.9128, 0.0241, 0.917], ["Nb", 0.8518, 0.8285, 0.8321], ["O", 0.8092, 0.4214, 0.7506], ["Ga", 0.803, 0.0107, 0.7593], ["O", 0.3995, 0.4635, 0.8535], ["O", 0.0797, 0.9966, 0.6861], ["Nb", 0.1794, 0.173, 0.6658], ["O", 0.1668, 0.8392, 0.9622], ["O", 0.3374, 0.6882, 0.6338], ["O", 0.7233, 0.1225, 0.7441], ["O", 0.9023, 0.1159, 0.7915], ["Nb", 0.7021, 0.4371, 0.7809], ["O", 0.7967, 0.957, 0.6812], ["Ga", 0.342, 0.0357, 0.9399], ["O", 0.3237, 0.1588, 0.9654], ["O", 0.8201, 0.1538, 0.6376], ["Nb", 0.393, 0.8127, 0.8216], ["O", 0.4905, 0.5306, 0.6371], ["O", 0.5164, 0.1561, 0.9164], ["O", 0.6895, 0.8409, 0.9645], ["Nb", 0.3303, 0.4869, 0.9374], ["O", 0.0017, 0.0028, 0.9648], ["Ga", 0.4392, 0.055, 0.8785], ["O", 0.3295, 0.1768, 0.6366], ["Nb", 0.7571, 0.3011, 0.8513], ["O", 0.701, 0.6838, 0.8571], ["Nb", 0.2986, 0.274, 0.8827], ["O", 0.2465, 0.0622, 0.7732], ["Ga", 0.5337, 0.0511, 0.7613], ["O", 0.3534, 0.6327, 0.9053], ["O", 0.3183, 0.9119, 0.9071], ["O", 0.2579, 0.5319, 0.6763], ["Nb", 0.219, 0.7366, 0.7315], ["O", 0.1218, 0.2783, 0.6926], ["O", 0.182, 0.335, 0.9135], ["Ga", 0.7611, 0.7492, 0.7321], ["O", 0.1441, 0.2137, 0.8575], ["O", 0.8091, 0.1624, 0.9638], ["Nb", 0.7625, 0.2912, 0.715], ["O", 0.6438, 0.8247, 0.6367], ["O", 0.8556, 0.5779, 0.8018], ["O", 0.2003, 0.7053, 0.8069], ["O", 0.989, 0.7547, 0.8503], ["O", 0.6906, 0.3066, 0.8136], ["Ga", 0.5823, 0.694, 0.7774], ["Ga", 0.6669, 0.007, 0.6602], ["O", 0.4015, 0.1979, 0.866], ["O", 0.1817, 0.3274, 0.8052], ["O", 0.0582, 0.6249, 0.9075], ["O", 0.0172, 0.019, 0.6359], ["O", 0.4746, 0.4964, 0.9642], ["O", 0.452, 0.465, 0.9057], ["O", 0.5423, 0.2278, 0.76], ["Ga", 0.9951, 0.6761, 0.9445], ["O", 0.6522, 0.7595, 0.9085], ["Ga", 0.2522, 0.7232, 0.9064], ["O", 0.1819, 0.8453, 0.6368], ["Ga", 0.0638, 0.4031, 0.6642], ["O", 0.2289, 0.1235, 0.9134], ["O", 0.782, 0.4676, 0.8693], ["Ga", 0.0945, 0.1527, 0.9359], ["O", 0.68, 0.3441, 0.9645], ["O", 0.9922, 0.5219, 0.9638], ["O", 0.4783, 0.7538, 0.8534], ["O", 0.0065, 0.4905, 0.6377], ["Ga", 0.041, 0.7186, 0.813], ["Ga", 0.9239, 0.6413, 0.8829], ["O", 0.6355, 0.3579, 0.7013], ["O", 0.5013, 0.0028, 0.6361], ["Nb", 0.5089, 0.2271, 0.6713], ["Nb", 0.4572, 0.6596, 0.6627], ["O", 0.496, 0.0197, 0.9633], ["O", 0.4882, 0.3911, 0.7951], ["O", 0.9355, 0.3775, 0.6964], ["O", 0.3893, 0.8961, 0.7418], ["O", 0.077, 0.7623, 0.7508], ["O", 0.4894, 0.8402, 0.6782], ["O", 0.3631, 0.29, 0.685], ["O", 0.3776, 0.0451, 0.683], ["O", 0.8433, 0.6914, 0.9651], ["Nb", 0.8894, 0.8624, 0.6686], ["Nb", 0.8142, 0.845, 0.9335], ["O", 0.9058, 0.7421, 0.9141], ["O", 0.8421, 0.7186, 0.6374], ["O", 0.9012, 0.0058, 0.8457], ["O", 0.1757, 0.3255, 0.965], ["O", 0.9185, 0.9322, 0.7457], ["Ga", 0.3719, 0.4519, 0.8136], ["O", 0.1993, 0.7538, 0.6932], ["O", 0.4864, 0.5865, 0.701], ["O", 0.0061, 0.8679, 0.8022]]}, "structure_after_r2scan": {"lattice_angstrom": [[9.228, 5.328, 0.0], [-9.228, 5.328, 0.0], [0.0, 0.0, 45.623]], "sites_fractional": [["Si", 0.0009, 0.4973, 0.6025], ["Si", 0.1685, 0.8333, 0.6016], ["Si", 0.0023, 0.0006, 0.6001], ["Si", 0.1619, 0.328, 0.6008], ["Si", 0.3306, 0.6685, 0.599], ["Si", 0.3336, 0.166, 0.5999], ["Si", 0.4985, 0.5029, 0.6004], ["Si", 0.6613, 0.8292, 0.5995], ["Si", 0.5001, 0.0001, 0.6], ["Si", 0.6626, 0.3302, 0.602], ["Si", 0.8347, 0.6728, 0.6015], ["Si", 0.8296, 0.1613, 0.602], ["C", 0.1632, 0.6651, 0.5868], ["C", 0.3338, 0.0002, 0.5868], ["C", 0.1674, 0.1666, 0.5866], ["C", 0.329, 0.498, 0.5874], ["C", 0.4984, 0.8336, 0.5857], ["C", 0.4994, 0.3351, 0.5876], ["C", 0.6661, 0.6657, 0.5866], ["C", 0.8321, 0.9966, 0.5874], ["C", 0.6667, 0.1671, 0.5872], ["C", 0.8325, 0.5006, 0.5899], ["C", 0.0023, 0.8342, 0.5871], ["C", 0.9967, 0.3294, 0.5877], ["Si", 0.1656, 0.6663, 0.5457], ["Si", 0.3333, 0.9998, 0.5455], ["Si", 0.1668, 0.1667, 0.5453], ["Si", 0.332, 0.4992, 0.5456], ["Si", 0.4997, 0.8337, 0.545], ["Si", 0.5001, 0.3338, 0.5458], ["Si", 0.6668, 0.6664, 0.5454], ["Si", 0.833, 0.9993, 0.5458], ["Si", 0.6669, 0.1669, 0.5458], ["Si", 0.8332, 0.5001, 0.5467], ["Si", 0.0006, 0.8333, 0.5457], ["Si", 0.9992, 0.3325, 0.546], ["C", 0.1667, 0.5, 0.5318], ["C", 0.3333, 0.8333, 0.5318], ["C", 0.1667, 1.0, 0.5318], ["C", 0.3333, 0.3333, 0.5318], ["C", 0.5, 0.6667, 0.5318], ["C", 0.5, 0.1667, 0.5318], ["C", 0.6667, 0.5, 0.5318], ["C", 0.8333, 0.8333, 0.5318], ["C", 0.6667, 1.0, 0.5318], ["C", 0.8333, 0.3333, 0.5318], ["C", 0.0, 0.6667, 0.5318], ["C", 0.0, 0.1667, 0.5318], ["Si", 0.1667, 0.5, 0.4903], ["Si", 0.3333, 0.8333, 0.4903], ["Si", 0.1667, 1.0, 0.4903], ["Si", 0.3333, 0.3333, 0.4903], ["Si", 0.5, 0.6667, 0.4903], ["Si", 0.5, 0.1667, 0.4903], ["Si", 0.6667, 0.5, 0.4903], ["Si", 0.8333, 0.8333, 0.4903], ["Si", 0.6667, 1.0, 0.4903], ["Si", 0.8333, 0.3333, 0.4903], ["Si", 0.0, 0.6667, 0.4903], ["Si", 0.0, 0.1667, 0.4903], ["C", 0.1667, 0.6667, 0.4765], ["C", 0.3333, 0.0, 0.4765], ["C", 0.1667, 0.1667, 0.4765], ["C", 0.3333, 0.5, 0.4765], ["C", 0.5, 0.8333, 0.4765], ["C", 0.5, 0.3333, 0.4765], ["C", 0.6667, 0.6667, 0.4765], ["C", 0.8333, 0.0, 0.4765], ["C", 0.6667, 0.1667, 0.4765], ["C", 0.8333, 0.5, 0.4765], ["C", 0.0, 0.8333, 0.4765], ["C", 0.0, 0.3333, 0.4765], ["Si", 0.1667, 0.6667, 0.4351], ["Si", 0.3333, 0.0, 0.4351], ["Si", 0.1667, 0.1667, 0.4351], ["Si", 0.3333, 0.5, 0.4351], ["Si", 0.5, 0.8333, 0.4351], ["Si", 0.5, 0.3333, 0.4351], ["Si", 0.6667, 0.6667, 0.4351], ["Si", 0.8333, 0.0, 0.4351], ["Si", 0.6667, 0.1667, 0.4351], ["Si", 0.8333, 0.5, 0.4351], ["Si", 0.0, 0.8333, 0.4351], ["Si", 0.0, 0.3333, 0.4351], ["C", 1.0, 0.5, 0.4214], ["C", 0.1667, 0.8333, 0.4214], ["C", 0.0, 0.0, 0.4214], ["C", 0.1667, 0.3333, 0.4214], ["C", 0.3333, 0.6667, 0.4214], ["C", 0.3333, 0.1667, 0.4214], ["C", 0.5, 0.5, 0.4214], ["C", 0.6667, 0.8333, 0.4214], ["C", 0.5, 1.0, 0.4214], ["C", 0.6667, 0.3333, 0.4214], ["C", 0.8333, 0.6667, 0.4214], ["C", 0.8333, 0.1667, 0.4214], ["Si", 1.0, 0.5, 0.3799], ["Si", 0.1667, 0.8333, 0.3799], ["Si", 0.0, 0.0, 0.3799], ["Si", 0.1667, 0.3333, 0.3799], ["Si", 0.3333, 0.6667, 0.3799], ["Si", 0.3333, 0.1667, 0.3799], ["Si", 0.5, 0.5, 0.3799], ["Si", 0.6667, 0.8333, 0.3799], ["Si", 0.5, 1.0, 0.3799], ["Si", 0.6667, 0.3333, 0.3799], ["Si", 0.8333, 0.6667, 0.3799], ["Si", 0.8333, 0.1667, 0.3799], ["C", 0.1667, 0.6667, 0.3661], ["C", 0.3333, 0.0, 0.3661], ["C", 0.1667, 0.1667, 0.3661], ["C", 0.3333, 0.5, 0.3661], ["C", 0.5, 0.8333, 0.3661], ["C", 0.5, 0.3333, 0.3661], ["C", 0.6667, 0.6667, 0.3661], ["C", 0.8333, 0.0, 0.3661], ["C", 0.6667, 0.1667, 0.3661], ["C", 0.8333, 0.5, 0.3661], ["C", 0.0, 0.8333, 0.3661], ["C", 0.0, 0.3333, 0.3661], ["H", 0.1667, 0.6667, 0.3426], ["H", 0.3333, 0.0, 0.3426], ["H", 0.1667, 0.1667, 0.3426], ["H", 0.3333, 0.5, 0.3426], ["H", 0.5, 0.8333, 0.3426], ["H", 0.5, 0.3333, 0.3426], ["H", 0.6667, 0.6667, 0.3426], ["H", 0.8333, 0.0, 0.3426], ["H", 0.6667, 0.1667, 0.3426], ["H", 0.8333, 0.5, 0.3426], ["H", 0.0, 0.8333, 0.3426], ["H", 0.0, 0.3333, 0.3426], ["Si", 0.9984, 0.5004, 0.9999], ["Si", 0.1689, 0.8336, 0.9995], ["Si", 0.0022, 0.9998, 0.0006], ["Si", 0.1679, 0.3347, 0.0009], ["Si", 0.3314, 0.663, 0.9974], ["Si", 0.3318, 0.1639, 0.9991], ["Si", 0.4988, 0.4987, 0.0006], ["Si", 0.6707, 0.8336, 0.9996], ["Si", 0.502, 0.0037, 0.9996], ["Si", 0.6697, 0.336, 0.0003], ["Si", 0.8347, 0.6688, 0.0017], ["Si", 0.8306, 0.1642, 0.9999], ["C", 0.1685, 0.6666, 0.0129], ["C", 0.3338, 0.9993, 0.0135], ["C", 0.1676, 0.1674, 0.0136], ["C", 0.3341, 0.5016, 0.0139], ["C", 0.5004, 0.8326, 0.0112], ["C", 0.4997, 0.3321, 0.0129], ["C", 0.6658, 0.6656, 0.0138], ["C", 0.8349, 0.0001, 0.0137], ["C", 0.6672, 0.168, 0.0143], ["C", 0.8335, 0.5016, 0.0144], ["C", 0.0031, 0.8343, 0.0143], ["C", 0.9991, 0.3327, 0.0129], ["Si", 0.1675, 0.6668, 0.0547], ["Si", 0.3332, 0.9997, 0.0549], ["Si", 0.1668, 0.1666, 0.0551], ["Si", 0.3334, 0.5008, 0.0552], ["Si", 0.4996, 0.8327, 0.0542], ["Si", 0.4998, 0.3328, 0.0548], ["Si", 0.6662, 0.6662, 0.0552], ["Si", 0.8336, 0.0001, 0.0551], ["Si", 0.6666, 0.1669, 0.0552], ["Si", 0.8332, 0.5001, 0.0554], ["Si", 0.001, 0.8336, 0.0554], ["Si", 0.9995, 0.3331, 0.0548], ["C", 0.1667, 0.5, 0.0689], ["C", 0.3333, 0.8333, 0.0689], ["C", 0.1667, 1.0, 0.0689], ["C", 0.3333, 0.3333, 0.0689], ["C", 0.5, 0.6667, 0.0689], ["C", 0.5, 0.1667, 0.0689], ["C", 0.6667, 0.5, 0.0689], ["C", 0.8333, 0.8333, 0.0689], ["C", 0.6667, 1.0, 0.0689], ["C", 0.8333, 0.3333, 0.0689], ["C", 0.0, 0.6667, 0.0689], ["C", 0.0, 0.1667, 0.0689], ["Si", 0.1667, 0.5, 0.1104], ["Si", 0.3333, 0.8333, 0.1104], ["Si", 0.1667, 1.0, 0.1104], ["Si", 0.3333, 0.3333, 0.1104], ["Si", 0.5, 0.6667, 0.1104], ["Si", 0.5, 0.1667, 0.1104], ["Si", 0.6667, 0.5, 0.1104], ["Si", 0.8333, 0.8333, 0.1104], ["Si", 0.6667, 1.0, 0.1104], ["Si", 0.8333, 0.3333, 0.1104], ["Si", 0.0, 0.6667, 0.1104], ["Si", 0.0, 0.1667, 0.1104], ["C", 0.1667, 0.6667, 0.1242], ["C", 0.3333, 0.0, 0.1242], ["C", 0.1667, 0.1667, 0.1242], ["C", 0.3333, 0.5, 0.1242], ["C", 0.5, 0.8333, 0.1242], ["C", 0.5, 0.3333, 0.1242], ["C", 0.6667, 0.6667, 0.1242], ["C", 0.8333, 0.0, 0.1242], ["C", 0.6667, 0.1667, 0.1242], ["C", 0.8333, 0.5, 0.1242], ["C", 0.0, 0.8333, 0.1242], ["C", 0.0, 0.3333, 0.1242], ["Si", 0.1667, 0.6667, 0.1656], ["Si", 0.3333, 0.0, 0.1656], ["Si", 0.1667, 0.1667, 0.1656], ["Si", 0.3333, 0.5, 0.1656], ["Si", 0.5, 0.8333, 0.1656], ["Si", 0.5, 0.3333, 0.1656], ["Si", 0.6667, 0.6667, 0.1656], ["Si", 0.8333, 0.0, 0.1656], ["Si", 0.6667, 0.1667, 0.1656], ["Si", 0.8333, 0.5, 0.1656], ["Si", 0.0, 0.8333, 0.1656], ["Si", 0.0, 0.3333, 0.1656], ["C", 1.0, 0.5, 0.1792], ["C", 0.1667, 0.8333, 0.1792], ["C", 0.0, 0.0, 0.1792], ["C", 0.1667, 0.3333, 0.1792], ["C", 0.3333, 0.6667, 0.1792], ["C", 0.3333, 0.1667, 0.1792], ["C", 0.5, 0.5, 0.1792], ["C", 0.6667, 0.8333, 0.1792], ["C", 0.5, 1.0, 0.1792], ["C", 0.6667, 0.3333, 0.1792], ["C", 0.8333, 0.6667, 0.1792], ["C", 0.8333, 0.1667, 0.1792], ["Si", 1.0, 0.5, 0.2208], ["Si", 0.1667, 0.8333, 0.2208], ["Si", 0.0, 0.0, 0.2208], ["Si", 0.1667, 0.3333, 0.2208], ["Si", 0.3333, 0.6667, 0.2208], ["Si", 0.3333, 0.1667, 0.2208], ["Si", 0.5, 0.5, 0.2208], ["Si", 0.6667, 0.8333, 0.2208], ["Si", 0.5, 1.0, 0.2208], ["Si", 0.6667, 0.3333, 0.2208], ["Si", 0.8333, 0.6667, 0.2208], ["Si", 0.8333, 0.1667, 0.2208], ["C", 0.1667, 0.6667, 0.2346], ["C", 0.3333, 0.0, 0.2346], ["C", 0.1667, 0.1667, 0.2346], ["C", 0.3333, 0.5, 0.2346], ["C", 0.5, 0.8333, 0.2346], ["C", 0.5, 0.3333, 0.2346], ["C", 0.6667, 0.6667, 0.2346], ["C", 0.8333, 0.0, 0.2346], ["C", 0.6667, 0.1667, 0.2346], ["C", 0.8333, 0.5, 0.2346], ["C", 0.0, 0.8333, 0.2346], ["C", 0.0, 0.3333, 0.2346], ["H", 0.1667, 0.6667, 0.258], ["H", 0.3333, 0.0, 0.258], ["H", 0.1667, 0.1667, 0.258], ["H", 0.3333, 0.5, 0.258], ["H", 0.5, 0.8333, 0.258], ["H", 0.5, 0.3333, 0.258], ["H", 0.6667, 0.6667, 0.258], ["H", 0.8333, 0.0, 0.258], ["H", 0.6667, 0.1667, 0.258], ["H", 0.8333, 0.5, 0.258], ["H", 0.0, 0.8333, 0.258], ["H", 0.0, 0.3333, 0.258], ["O", 0.6645, 0.1288, 0.6858], ["O", 0.7431, 0.7691, 0.8047], ["Nb", 0.3192, 0.4272, 0.713], ["O", 0.3806, 0.8782, 0.8488], ["Nb", 0.6995, 0.2099, 0.9385], ["O", 0.6684, 0.7951, 0.7476], ["O", 0.9592, 0.275, 0.8432], ["Ga", 0.4068, 0.2218, 0.7642], ["O", 0.6375, 0.3127, 0.638], ["O", 0.2561, 0.5413, 0.7347], ["Nb", 0.5388, 0.5956, 0.8775], ["O", 0.6463, 0.0914, 0.8656], ["O", 0.8156, 0.2755, 0.9076], ["O", 0.1476, 0.3047, 0.6378], ["Nb", 0.0312, 0.166, 0.8249], ["O", 0.3621, 0.3407, 0.7434], ["O", 0.8533, 0.7039, 0.6982], ["O", 0.6961, 0.565, 0.7597], ["O", 0.3234, 0.6399, 0.9604], ["Ga", 0.3306, 0.8587, 0.661], ["Ga", 0.0933, 0.9012, 0.7645], ["O", 0.4395, 0.5951, 0.7985], ["O", 0.5382, 0.9133, 0.7953], ["O", 0.9169, 0.9738, 0.9137], ["Nb", 0.871, 0.7911, 0.8332], ["O", 0.8323, 0.3923, 0.753], ["Ga", 0.8236, 0.9818, 0.7584], ["O", 0.4222, 0.4177, 0.853], ["O", 0.1004, 0.9887, 0.6855], ["Nb", 0.1885, 0.1643, 0.6656], ["O", 0.1717, 0.8311, 0.9625], ["O", 0.3354, 0.6829, 0.6349], ["O", 0.7436, 0.0923, 0.7434], ["O", 0.9179, 0.0831, 0.7917], ["Nb", 0.7263, 0.4066, 0.7834], ["O", 0.805, 0.9286, 0.6796], ["Ga", 0.3536, 0.0223, 0.9391], ["O", 0.3191, 0.1496, 0.9633], ["O", 0.8202, 0.1435, 0.6375], ["Nb", 0.4121, 0.7746, 0.8218], ["O", 0.493, 0.5252, 0.6362], ["O", 0.5272, 0.1486, 0.9157], ["O", 0.6938, 0.8322, 0.964], ["Nb", 0.3351, 0.4464, 0.9367], ["O", 0.0006, 0.9879, 0.9645], ["Ga", 0.4598, 0.0144, 0.8804], ["O", 0.3331, 0.1685, 0.6363], ["Nb", 0.7858, 0.2736, 0.8546], ["O", 0.7189, 0.6502, 0.8593], ["Nb", 0.3176, 0.2302, 0.8818], ["O", 0.2693, 0.0442, 0.7711], ["Ga", 0.5565, 0.0191, 0.7615], ["O", 0.3519, 0.5819, 0.9066], ["O", 0.3668, 0.8851, 0.9119], ["O", 0.268, 0.5163, 0.6769], ["Nb", 0.2393, 0.7154, 0.7307], ["O", 0.1415, 0.2623, 0.6953], ["O", 0.1965, 0.2714, 0.9149], ["Ga", 0.7888, 0.7193, 0.7331], ["O", 0.1639, 0.1767, 0.8573], ["O", 0.8112, 0.1557, 0.9642], ["Nb", 0.7735, 0.2675, 0.7154], ["O", 0.6384, 0.8179, 0.6354], ["O", 0.8743, 0.558, 0.804], ["O", 0.2188, 0.6711, 0.8083], ["O", 0.0179, 0.7336, 0.8515], ["O", 0.721, 0.2818, 0.8162], ["Ga", 0.6037, 0.6585, 0.7774], ["Ga", 0.6751, 0.991, 0.6596], ["O", 0.4102, 0.1461, 0.8647], ["O", 0.2005, 0.2909, 0.8053], ["O", 0.0946, 0.6247, 0.9119], ["O", 0.0225, 0.0124, 0.6363], ["O", 0.4855, 0.4953, 0.9642], ["O", 0.4592, 0.4167, 0.9057], ["O", 0.568, 0.1973, 0.7596], ["Ga", 0.0041, 0.6635, 0.9453], ["O", 0.646, 0.7116, 0.9105], ["Ga", 0.2856, 0.6985, 0.9227], ["O", 0.1792, 0.8382, 0.6371], ["Ga", 0.0755, 0.4066, 0.6632], ["O", 0.2329, 0.0558, 0.9107], ["O", 0.8291, 0.4536, 0.8682], ["Ga", 0.1009, 0.0887, 0.9317], ["O", 0.6828, 0.3422, 0.9641], ["O", 0.9908, 0.5078, 0.9646], ["O", 0.4889, 0.7036, 0.8534], ["O", 0.0097, 0.4893, 0.6379], ["Ga", 0.0638, 0.6921, 0.814], ["Ga", 0.9635, 0.625, 0.8849], ["O", 0.6488, 0.3371, 0.703], ["O", 0.5026, 0.9996, 0.6363], ["Nb", 0.5197, 0.2122, 0.6715], ["Nb", 0.4652, 0.652, 0.6625], ["O", 0.5056, 0.0232, 0.9638], ["O", 0.5128, 0.3584, 0.7948], ["O", 0.9453, 0.3567, 0.6958], ["O", 0.411, 0.8727, 0.7406], ["O", 0.1002, 0.737, 0.7521], ["O", 0.4989, 0.832, 0.6783], ["O", 0.3811, 0.2841, 0.6842], ["O", 0.384, 0.0321, 0.6829], ["O", 0.8464, 0.6822, 0.9656], ["Nb", 0.9099, 0.8457, 0.6688], ["Nb", 0.8091, 0.8078, 0.9346], ["O", 0.9071, 0.7056, 0.9146], ["O", 0.8407, 0.7088, 0.637], ["O", 0.9193, 0.9708, 0.8453], ["O", 0.1825, 0.3436, 0.965], ["O", 0.9421, 0.9054, 0.7461], ["Ga", 0.3913, 0.4139, 0.8131], ["O", 0.2115, 0.7363, 0.6927], ["O", 0.5026, 0.5771, 0.699], ["O", 0.0319, 0.8436, 0.8033]]}, "definitions": "The barrier for holes is the channel's valence edge less the insulator's, and that for electrons is the insulator's conduction edge less the channel's. By our own rule, the glass's valence edge passes over one filled level for every 20 anions, which in oxides usually puts it 0.2 to 0.7 eV under the highest, and with nitrogen can put it further. Its conduction edge passes over up to as many empty levels that are spread over fewer than ten atoms.", "run_times": ["r²SCAN and HSE06 on the channel's crystal (8 atoms): 8 s on 16 vCPUs (Intel Xeon).", "melt, quench and vibrations of the glass with PET-MAD, 6 runs (108 atoms): 2,127 to 2,762 s each on 4 vCPUs (AMD EPYC).", "r²SCAN relaxation of the glass in the DFT code, 6 runs (108 atoms): 172 to 820 s each on 16 vCPUs (AMD EPYC, Intel Xeon).", "levels of the glass in the DFT code, once with HSE06 and twice with dielectric-dependent PBE0, 6 runs (108 atoms): 312 to 695 s each on 16 vCPUs (AMD EPYC, Intel Xeon).", "melt and quench of the insulator on the channel with PET-MAD, 10 runs (282 atoms): 918 to 2,003 s each on 16 vCPUs (AMD EPYC, Intel Xeon).", "r²SCAN relaxation of the stack in the DFT code, 10 runs (378 atoms): 233 to 570 s each on 16 vCPUs (AMD EPYC, Intel Xeon)."]}